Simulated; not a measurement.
{"formula": "Zn2P2S6", "space_group": "C2/m", "property": "relaxed structure and ground state", "method": {"name": "PBEsol", "program": "VASP 6.6.1", "in_general": "The crystal is relaxed with density functional theory in VASP, a plane-wave PAW code, using PBEsol, a GGA functional, with spin. DFT starts from a learned potential's guess (PET-MAD or PET-OMat) where that lies near the starting structure, and from the starting structure too where the guess goes far. A few collinear magnetic orders are tried wherever a moment survives, and the relaxation keeps the starting symmetry unless such an order lowers it. All this is at 0 K, for perfectly ordered crystals, without zero-point energy, spin–orbit coupling, a Hubbard U or long-range dispersion forces. VASP gives the energies, forces and stresses, and our own optimiser moves the atoms and the cell, with the stress corrected for the finite cutoff."}, "notes": ["Its formula, as written here, counts as 2 formula units."], "values": {"volume_Å3_per_atom": 20.05, "density_g_per_cm3": 3.19, "formation_energy_eV_per_atom": -0.439, "band_gap_eV": 1.99, "least_direct_gap_eV": 2.36, "magnetic_order": "none"}, "structure": {"cell": {"a": 5.911, "b": 10.241, "c": 6.907, "beta": 106.39}, "sites": [["Zn", "4g", 0, 0.1671, 0], ["P", "4i", 0.4447, 0, 0.8343], ["S", "4i", 0.2459, 0, 0.241], ["S", "8j", 0.247, 0.333, 0.241]], "relaxed_in": "PBEsol", "starting_structure": "a calculated one from the Materials Project", "before_relaxation": {"space_group": "C2/m", "cell": {"a": 6.011, "b": 10.41, "c": 7.493, "beta": 105.37}, "sites": [["Zn", "4g", 0, 0.167, 0], ["P", "4i", 0.4493, 0, 0.847], ["S", "4i", 0.245, 0, 0.2236], ["S", "8j", 0.2384, 0.3355, 0.2238]]}}, "notes_on_the_results": {"notes": ["Relaxed Zn₂P₂S₆ (its formula unit is taken as ZnPS₃): space group C2/m, 10 atoms in the primitive cell, 20.05 Å³ per atom, 3.19 g/cm³", "Neighbours: Zn has 6 S (4 at 2.53 and 2 at 2.54 Å) [ZnS₆ octahedron, angles 84 to 96°]. P has 3 S at 2.04 Å and 1 P at 2.20 Å. S1 has 1 P at 2.04 Å and 2 Zn at 2.54 Å. S2 has 1 P at 2.04 Å and 2 Zn at 2.53 Å. The shortest Zn–Zn distance is 3.41 Å.", "The strongest bonds, judged by their lengths, form layers, and the shortest contact between those is P–S at 3.93 Å.", "Formation energy: −0.439 eV per atom, from hcp Zn (space group P6_3/mmc), black P (space group Cmce; measured enthalpies usually start from red P or else from white P, which lies higher) and orthorhombic S₈ (space group Fddd).", "Magnetism: no moments survive from a start with parallel spins.", "Band gap (PBEsol): 1.99 eV, indirect, from a point near k = (0.33, 1, −0.4) to Γ. The least direct gap is 2.36 eV, at a point near k = (0.33, 1, −0.28). Here k is in the reciprocal axes of the conventional cell."]}, "run_times": {"this_calculation": ["VASP, PBEsol single point (10 atoms, 3×3×3 k-mesh, spin-polarised, light settings): 32 s on 16 vCPUs (AMD EPYC).", "The learned potential PET-OMat, finite-difference Hessian to precondition DFT's relaxation, 2 runs (10 atoms): 8 to 9 s each on 4 vCPUs (AMD EPYC).", "VASP, PBEsol relaxation, 2 runs (10 atoms): 37 s (3×3×3 k-mesh, 4 steps) and 60 s (100 k-points, 3 steps) on 16 vCPUs (AMD EPYC).", "VASP, PBEsol single point with band energies (10 atoms, 48 k-points, bands at 147 k-points): 58 s on 16 vCPUs (AMD EPYC).", "Together these used 51 vCPU-minutes."]}}